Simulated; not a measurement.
{"formula": "Cs8O3Br2", "space_group": "C2/m", "property": "effective masses", "method": {"name": "r²SCAN+rVV10 without spin–orbit coupling or phonons, as the bare bands' conductivity masses, averaged over each edge's carriers at 300 K", "program": "The DFT code and BoltzTraP2 26.3.1"}, "notes": ["A carrier's mass is the harmonic mean over directions.", "The distance to the next band is the least at one k-point, among the states within 0.1 eV of the edge.", "Values are capped at 50 mₑ. A heavier mass is only rough, and the interpolation's noise can make it far too light.", "Coordinates of k are in the reciprocal axes of the conventional cell.", "The remaining notes are on the crystal's structure and ground state.", "The gap in r²SCAN+rVV10 is typically 20 to 30% too narrow, by our tests."], "caution": "Some of these results are doubtful; see the notes after them.", "structure": {"cell": {"a": 16.802, "b": 8.494, "c": 7.585, "beta": 106.71}, "sites": [["Cs", "4i", 0.0965, 0, 0.3973], ["Cs", "4i", 0.3854, 0, 0.5006], ["Cs", "8j", 0.0923, 0.2255, 0.8804], ["O", "2a", 0, 0, 0], ["O", "4h", 0, 0.26, 0.5], ["Br", "4i", 0.268, 0, 0.8285]], "relaxed_in": "r²SCAN+rVV10", "starting_structure": "a calculated one from the Alexandria database"}, "values": {"electron_mass_mₑ": 0.46, "electron_masses_by_direction_mₑ": {"at 19° from a": 0.43, "along b": 0.45, "at 19° from the normal to the ab plane": 0.51}, "electron_density_of_states_mass_mₑ": 0.45, "effective_density_of_conduction_states_at_300_K_per_cm3": 7.6e+18, "conduction_bottom_at": "Γ", "distance_to_the_next_conduction_band_eV": 0.93, "hole_mass_mₑ": 8.2, "hole_masses_by_direction_mₑ": {"along c": 3.4, "along b": 16, "normal to the bc plane": "over 50"}, "hole_density_of_states_mass_mₑ": 9.5, "effective_density_of_valence_states_at_300_K_per_cm3": 7.3e+20, "valence_top_at": "zone-boundary point k = (0.5, 0.5, 0)", "distance_to_the_next_valence_band_eV": 0.0}, "ground_state": {"method": "r²SCAN+rVV10", "program": "dft", "energy_above_hull_meV_per_atom": 59, "magnetic_order": "none"}, "notes_on_the_results": {"notes": ["Holes, whose edge lies at the zone-boundary point k = (0.5, 0.5, 0): 3.41 mₑ along c, 15.7 along b and 110 normal to the bc plane, with a harmonic mean of 8.20. Their density-of-states mass, with all bands and valleys, is 9.46 mₑ. At the edge's own wavevector, the next band lies 0.15 eV lower. Among the states within 0.1 eV of the edge, that vertical distance falls to zero.", "The gap of these bands, 1.29 eV, is well under HSE06's with spin–orbit coupling, 2.16, so their edges may be other states than the real ones, or have other shapes."], "on_the_method": {"known_error": "We have no test on bands as narrow as its holes', whose masses depend strongly on the functional, and whose real carriers often hop as small polarons."}}, "run_times": {"this_property": ["r²SCAN+rVV10 single point with band energies, 5 runs (13 atoms, 24 k-points): from 17 s (bands at 37 k-points) to 62 s (bands at 320 k-points) on 16 vCPUs (Intel Xeon), summing to 3.0 min.", "r²SCAN+rVV10 single point with band energies (13 atoms, 24 k-points, bands at 1 k-point): 21 s on 4 vCPUs (Intel Xeon).", "BoltzTraP2, band interpolation and Boltzmann transport (13 atoms, 10 bands, 505 irreducible k-points): 7 s on 4 vCPUs (AMD EPYC).", "Together these used 50 vCPU-minutes."]}}